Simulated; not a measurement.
{"formula": "Ag3Te2", "space_group": "P4mm", "property": "optical response and colour of a metal", "method": {"name": "r²SCAN+rVV10", "program": "dft", "known_error": "In our tests on 21 metals, its reflectance near 633 nm missed the measured one by 4 percentage points in the median, but by 19 to 28 in copper, TiN and AuAl₂, and in an earlier test by 38 in VN."}, "notes": ["The spectrum is that of independent particles, without local fields or spin–orbit coupling. The free electrons' damping isn't calculated, but taken as 0.1 eV. The transitions between bands are smeared by 0.1 eV, and their lifetimes, which would smooth peaks and dips, are left out.", "A reflectance is a flat surface's at normal incidence, and the colour is that of its mirror reflection in daylight. They and ε are means over polarisations. The film is free-standing and has that mean ε, and the sunlight is AM1.5G. The sphere is far smaller than the wavelength, and a value for a range is a mean over photon energy. The dip is the lowest clear local minimum from 390 to 750 nm, and its place is only rough.", "r²SCAN+rVV10 puts the filled d bands of Ag too high, so any transitions from them begin too low, in a true metal by some tenths of an eV.", "The lowest plasmon is taken as the first energy at which ε₁ rises through zero with an ε₂ under 2, or under 5 if that zero is sharp. The strongest peak of energy loss can lie far higher."], "structure": {"cell": {"a": 4.293, "c": 6.618}, "sites": [["Ag", "1a", 0, 0, 0], ["Ag", "2c", 0.5, 0, 0.3033], ["Te", "1a", 0, 0, 0.5741], ["Te", "1b", 0.5, 0.5, -0.0081]], "relaxed_in": "r²SCAN+rVV10", "starting_structure": "a guess, made by putting other elements into another crystal's structure, and relaxing or resizing it with learned potentials"}, "values": {"unscreened_plasma_energy_of_free_electrons_eV": 3.44, "least_unscreened_plasma_energy_over_polarisations_eV": 2.83, "polarisation_of_plasmon_and_onset": "across c", "lowest_plasmon_eV": 1.72, "interband_onset_eV": null, "width_of_clear_window_above_plasmon_eV": 0.0, "reflectance_percent": {"450 nm": 35, "550 nm": 28, "633 nm": 20, "650 nm": 17}, "permittivity_at_633_nm": {"ε1": 5.7, "ε2": 3.4}, "dip_in_reflectance": {"wavelength_nm": 690, "reflectance_percent": 15}, "interband_ε2": {"0.5 eV": 41, "0.75 eV": 9.0, "1 eV": 6.3, "1.25 eV": 7.5, "1.5 eV": 7.3, "2 eV": 3.5, "3 eV": 8.4, "5 eV": 8.6}, "colour_CIELAB": {"L*": 59, "a*": -4, "b*": -10, "C*": 11}, "sunlight_absorbed_by_an_opaque_piece_percent": 57, "daylight_through_a_10_nm_film_percent": 55, "width_of_hyperbolic_range_eV": 0.0, "absorption_of_a_small_sphere_in_water_um2_per_um3": {"400 to 700 nm": 11, "700 to 1350 nm": 17}, "mean_interband_ε2_from_800_to_2500_nm": 10}, "ground_state": {"method": "r²SCAN+rVV10", "program": "dft", "energy_above_hull_meV_per_atom": 40, "magnetic_order": "none"}, "notes_on_the_results": {"notes": ["The free electrons' plasma energy is 3.44 eV (3.7 across c and 2.8 along c). The plasmon is given for light polarised across c, where the crystal conducts best. With the transitions between bands, the lowest plasmon lies at 1.72 eV, where that polarisation's ε₁ rises through zero and ε₂, with the free electrons' part, is 1.8. By axis, the lowest plasmons are: 1.72 eV across c and none under 8 eV (a zero at 0.89 eV is too damped) along c.", "Up to 8 eV, the mean ε₂ of the transitions between bands has local peaks of 8.8 at 1.4 eV, 11 at 3.4 eV and 11 at 4.5 eV. For light polarised across c, the ε₂ of the transitions between bands is already over 1 at 0.3 eV, the lowest energy that is looked at, so no onset is given. It is over 1 at the plasmon, so no clear window, in which it would stay under 1, opens there.", "At 633 nm, by axis, ε is 3.8 + 2.0i across c and 9.5 + 6.1i along c. Depending on the polarisation, it reflects 14% across c and 31% along c, a contrast of 17 points.", "Between 0.5 and 5 eV, a small sphere of it in water absorbs with its most prominent peak at 1.60 eV, where its cross-section for each volume is 43 μm² per μm³ and ε is −2.7 + 2.7i for the polarisation that absorbs most. The sphere's plasmon needs ε₁ near −3.5 and a small ε₂.", "From 0.89 eV to 1.72 eV, ε₁ is negative for one polarisation and positive for another, and that is the widest of several such stretches. But to count as hyperbolic it has to be larger in size than ε₂ in both, and no such range is 0.05 eV wide. Within that stretch it comes nearest at 1.16 eV, where ε is −7.9 + 6.9i across c and 8.3 + 8.4i along c."]}, "run_times": {"this_property": ["r²SCAN+rVV10 single point with independent-particle optics (5 atoms, 490 k-points, 245-point k-mesh for the optics, 80 bands, k·p interpolation between the k-points): 79 s on 4 vCPUs (Intel Xeon)."]}}